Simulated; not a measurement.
{"formula": "K5TaO5", "space_group": "C2/c", "property": "electric field gradients and quadrupole couplings", "method": {"name": "r²SCAN", "program": "dft", "known_error": "In our tests on 74 crystals, 83 quadrupole couplings of various elements lay typically 10% from the measured ones, and within 25% four times in five, though small ones can be far off."}, "notes": ["The gradients are for atoms at rest. Vzz is the tensor's principal value of largest size. A coupling is the size of eQVzz/h, for the isotope's tabulated quadrupole moment Q (Stone, IAEA, INDC(NDS)-0833, 2021). A site's number counts its element's sites in the structure's order.", "Spin–orbit coupling is left out, which can move the gradients at and beside Ta. In our tests it moved some heavy elements' by next to nothing, and Bi's in Bi₂Se₃ by over half.", "The remaining notes are on the crystal's structure and ground state.", "In a wide-gap oxide of Ti, V, Nb, Ta, Mo or W, the gap in r²SCAN is typically 0 to 15% below the measured edge of absorption, by our tests."], "caution": "Some of these results are doubtful; see the notes after them.", "structure": {"cell": {"a": 6.88, "b": 11.465, "c": 10.866, "beta": 108.07}, "sites": [["K", "4e", 0, 0.0641, 0.25], ["K", "8f", 0.108, 0.138, 0.5433], ["K", "8f", 0.1274, 0.404, 0.0948], ["Ta", "4e", 0, 0.652, 0.25], ["O", "4e", 0, 0.8195, 0.25], ["O", "8f", 0.1539, 0.3508, 0.6205], ["O", "8f", 0.2179, 0.4327, 0.8714]], "relaxed_in": "r²SCAN", "starting_structure": "a calculated one from the Open Quantum Materials Database"}, "values": {"sites": {"K1": {"Vzz_1e21_V_per_m2": -6.03, "asymmetry": 0.17, "Vzz_axis": "along a", "isotope": "39K", "quadrupole_coupling_size_MHz": 8.8, "highest_NQR_line_MHz": 4.42}, "K2": {"Vzz_1e21_V_per_m2": 3.18, "asymmetry": 0.98, "isotope": "39K", "quadrupole_coupling_size_MHz": 4.64, "highest_NQR_line_MHz": 2.67}, "K3": {"Vzz_1e21_V_per_m2": -3.07, "asymmetry": 0.97, "isotope": "39K", "quadrupole_coupling_size_MHz": 4.47, "highest_NQR_line_MHz": 2.57}, "Ta": {"Vzz_1e21_V_per_m2": -23.7, "asymmetry": 0.09, "isotope": "181Ta", "quadrupole_coupling_size_MHz": 1816, "highest_NQR_line_MHz": 389}, "O1": {"Vzz_1e21_V_per_m2": -3.06, "asymmetry": 0.0, "isotope": "17O", "quadrupole_coupling_size_MHz": 1.9, "highest_NQR_line_MHz": 0.569}, "O2": {"Vzz_1e21_V_per_m2": -0.57, "asymmetry": 0.93, "isotope": "17O", "quadrupole_coupling_size_MHz": 0.35, "highest_NQR_line_MHz": 0.094}, "O3": {"Vzz_1e21_V_per_m2": -3.53, "asymmetry": 0.44, "isotope": "17O", "quadrupole_coupling_size_MHz": 2.19, "highest_NQR_line_MHz": 0.634}}}, "ground_state": {"method": "r²SCAN", "program": "dft", "energy_above_hull_meV_per_atom": 0, "magnetic_order": "none"}, "notes_on_the_results": {"notes": ["Where the asymmetry is near 1, Vzz's sign and axis say little."]}, "run_times": {"this_property": ["r²SCAN single point with electric field gradients (22 atoms, 96 k-points): 9 s on 16 vCPUs (AMD EPYC)."]}}